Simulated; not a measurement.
{"material": "amorphous Si₆₃Zn₂₅Al₁₂ oxide", "nominal_atomic_percent": {"Al": 4.46, "O": 62.83, "Si": 23.42, "Zn": 9.29}, "how_its_cells_were_made": "The learned potential PET-MAD-S 1.6 cooled 6 melts of about 99 atoms (starting temperature 3900 to 4500 K) at 86 to 98 K/ps, with its pressure corrected to DFT's, to 45% of their starting temperature, and then to 300 K in a few ps. VASP, in r²SCAN+rVV10 without spin, then relaxed each glass's atoms and volume at 0 K. Springs kept the hot anions from pairing. So fast a quench leaves more disorder than a real glass has, and the composition may really crystallise or unmix.", "cell": "Number 2 of 6. One cell's values scatter about the glass's.", "atoms_in_the_cell": {"Al": 4, "O": 61, "Si": 23, "Zn": 9}, "structure": {"method": "A learned potential's quench, last relaxed in r²SCAN+rVV10 by our DFT code.", "cubic_cell_side_angstrom": 10.914, "positions_angstrom": {"Al": [[4.52, 1.83, 5.03], [1.66, 8.35, 2.24], [2.0, 0.05, 4.17], [9.68, 7.93, 0.88]], "O": [[2.79, 6.0, 8.74], [5.52, 6.37, 6.69], [8.51, 2.15, 4.51], [3.61, 0.78, 3.91], [7.89, 8.28, 7.49], [10.28, 2.97, 2.65], [1.87, 9.24, 3.74], [7.43, 4.54, 6.21], [2.29, 3.73, 9.93], [8.03, 10.13, 5.43], [3.78, 5.35, 0.29], [3.5, 4.59, 2.86], [1.15, 2.2, 0.9], [7.82, 2.23, 1.57], [7.77, 4.82, 1.77], [8.9, 6.48, 0.13], [0.88, 0.89, 3.22], [5.46, 0.26, 8.16], [6.78, 2.44, 8.71], [4.7, 4.16, 8.84], [5.78, 8.88, 5.97], [0.49, 6.71, 4.92], [9.67, 3.5, 7.44], [9.64, 6.02, 6.78], [5.66, 8.97, 2.86], [7.54, 1.24, 6.65], [4.19, 8.08, 0.31], [9.18, 4.85, 4.06], [2.15, 8.45, 9.52], [4.56, 1.86, 10.0], [6.03, 0.98, 4.67], [1.0, 4.77, 6.82], [3.64, 8.19, 7.41], [8.0, 5.21, 8.64], [9.89, 0.67, 1.46], [3.76, 7.44, 4.97], [3.99, 10.33, 10.27], [10.59, 3.81, 10.37], [1.17, 7.37, 7.23], [2.79, 6.95, 2.27], [7.46, 10.77, 0.7], [5.73, 3.33, 2.59], [3.6, 1.96, 6.47], [7.92, 0.06, 3.22], [1.08, 2.16, 7.35], [2.77, 0.5, 8.39], [10.87, 3.09, 5.15], [7.92, 10.9, 9.04], [7.86, 7.69, 4.83], [1.82, 0.05, 5.91], [6.26, 6.81, 0.99], [9.27, 9.17, 10.7], [5.76, 5.78, 3.68], [6.66, 8.81, 10.21], [4.84, 3.62, 4.97], [0.08, 7.6, 1.99], [6.25, 3.7, 0.02], [5.45, 6.69, 9.39], [8.45, 7.5, 2.25], [2.04, 9.44, 0.98], [1.41, 4.84, 1.23]], "Si": [[3.05, 9.12, 10.72], [8.66, 4.76, 7.24], [2.85, 5.44, 1.64], [7.74, 6.35, 1.3], [0.3, 6.18, 6.44], [5.62, 7.64, 10.63], [7.64, 0.81, 5.02], [7.87, 9.89, 10.31], [6.88, 3.49, 1.48], [7.44, 8.73, 6.04], [5.6, 3.02, 9.64], [2.47, 7.5, 8.27], [0.21, 3.33, 6.72], [8.3, 0.71, 1.77], [4.96, 4.39, 3.53], [0.14, 1.65, 2.05], [6.97, 0.92, 8.1], [4.7, 7.69, 6.26], [4.19, 0.52, 9.14], [3.43, 4.87, 9.68], [9.64, 3.26, 4.1], [1.09, 3.63, 0.12], [2.3, 1.15, 6.98]], "Zn": [[1.94, 8.02, 5.18], [10.23, 6.38, 3.41], [9.24, 4.89, 9.99], [6.9, 6.89, 8.23], [7.48, 5.8, 4.71], [7.53, 8.98, 3.31], [5.48, 4.48, 6.68], [4.65, 7.42, 3.19], [5.05, 10.54, 3.51]]}}, "density": {"method": "The volume that VASP's r²SCAN+rVV10 gave after the learned potential's quench.", "known_error": "It was 4% from the measured density (root mean square) in 45 oxide glasses and dense films.", "g_per_cm3": 2.96}, "thermal_conductivity": {"method": "Calculated by the harmonic theory of Allen and Feldman, in r²SCAN+rVV10 without spin, by our plane-wave PAW DFT code. That relaxed the cell's atoms again at its volume, to 0.003 eV/Å, and found its force constants by perturbation theory, at 500 eV and Γ. They were interpolated to 4×4×4 wavevectors, with the long-ranged forces of the Born charges. A mode's diffusivity sums its couplings to the others by the heat flux, and we gave that sum's delta function a Gaussian's standard deviation of 1.4 meV, which is four spacings of the lower half of the modes. The modes have Bose–Einstein statistics, and the structure is frozen at every temperature. Anharmonicity, the long free paths of sound waves, any electrons' heat and a film's interfaces are left out.", "known_error": "It usually reads low, and it failed its check on films. For about 55 bulk oxide glasses at room temperature, it gave a median 0.8 of the measured value, and 0.65 to 1.1 for eight in ten. About a quarter of those were measured as diffusivities, which we multiplied by our own heat capacities. For 19 oxide and nitride films the median was 0.8 too, but that range was 0.5 to 1.6, and it predicted the changes between one laboratory's films no better than assuming none. In–Zn and In–Ga–Zn oxides read 0.45 to 0.75, and no oxide of Hf or Zr could be checked. Other temperatures are nearly unchecked, and the cold values can be much lower still, as Si₃N₄'s was at 100 K.", "at_300_k_w_per_m_k": 0.794, "along_x_y_and_z_at_300_k_w_per_m_k": [0.782, 0.836, 0.764], "by_temperature_w_per_m_k": {"100 K": 0.421, "150 K": 0.565, "200 K": 0.666, "250 K": 0.739, "300 K": 0.794, "400 K": 0.87, "500 K": 0.917, "600 K": 0.947}}, "dielectric_response": {"method": "Perturbation theory in r²SCAN+rVV10 by our DFT code, on a shifted 2×2×2 mesh, with the ions' part from the harmonic modes at Γ. One soft mode can dominate that part in a cell.", "known_error": "These weren't themselves checked against measurements. In 356 oxide cells both constants were a median 2% above those of a method in VASP, whose static constant erred by about 25% against measured oxides. That one was 1.6 to 1.8 times too high for five of nine films with much La or Zr, and only 0.4 to 0.6 of the four highest measured constants, those of Nb₂O₅, SrTa₂O₆, LaLuO₃ and a bismuth borate.", "electronic_dielectric_constant": 2.5, "static_dielectric_constant": 6.31, "mean_born_charges_e": {"Al": 2.61, "O": -1.68, "Si": 3.22, "Zn": 1.98}}, "run_times": ["r²SCAN+rVV10 relaxation, perturbation theory with a field and Allen–Feldman sums in our DFT code (97 atoms): 388 s on 16 vCPUs (AMD EPYC)."]}